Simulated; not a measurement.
{"formula": "Zr6C3N2", "space_group": "C2/m", "property": "surface energy and work function", "of": {"face": "(0 0 1)", "termination": "half a plane of N, with 3 Zr at 1.38 Å beneath it as cut"}, "method": {"name": "r²SCAN on a slab", "program": "dft", "known_error": "In our r²SCAN tests, work functions were 0.2 eV too low on average and up to 0.7 (37 faces of 16 crystals), and five elements' mean surface energies within 21% of measurement; compounds' are untested."}, "notes": ["The surface stress is rough: in our test on one face of a metal, it went from 0.8 to 1.9 N/m with the mesh and the thickness.", "The cut leaves half of one plane on each side, and a face that ends in a whole plane can have very different values.", "The cut breaks 31.7 Zr–Zr (3.22 to 3.42 Å) and 21.1 Zr–N (2.31 to 2.34 Å) bonds per nm², for the two new faces together.", "The slab is bare and stoichiometric. A learned potential (PET-OMat) chose its cut and starting positions, from which r²SCAN relaxed it. A reconstruction may have been missed, and no other thickness was tried."], "values": {"surface_energy_J_per_m2": 2.4, "work_function_eV": 4.17, "tensile_surface_stress_averaged_over_directions_N_per_m": 0.2, "outer_atoms_move_out_from_slab_middle_A": {"N": -0.3}}, "structure": {"cell": {"a": 5.738, "b": 9.908, "c": 5.7, "beta": 109.64}, "sites": [["Zr", "4i", 0.2384, 0, 0.7628], ["Zr", "8j", 0.24, 0.1748, 0.2466], ["C", "2a", 0, 0, 0], ["C", "4g", 0, 0.3325, 0], ["N", "4h", 0, 0.167, 0.5]], "relaxed_in": "r²SCAN", "starting_structure": "a guess, made by putting other elements into another crystal's structure, and relaxing or resizing it with learned potentials", "slab": {"atoms": 22, "thickness_A": 10.7, "surface_cell": {"a": 5.72, "b": 5.72, "gamma": 119.8}}}, "ground_state": {"method": "r²SCAN", "program": "dft", "energy_above_hull_meV_per_atom": 0, "magnetic_order": "none"}, "notes_on_the_results": {"notes": ["Another cut of this face gives 2.63 J/m², as the mean of its two sides."]}, "run_times": {"this_property": ["The learned potential PET-OMat, first guess at the structure, which DFT may not use (11 atoms): 18 s on 4 vCPUs (AMD EPYC).", "The learned potential PET-OMat, screening and relaxations of candidate slabs, 3 runs (at most 112 atoms): from 32 s (1 face) to 4.0 min (17 faces) on 16 vCPUs, summing to 5.2 min.", "r²SCAN relaxation in a fixed cell, 4 runs (cell with vacuum): from 17 s (22 atoms, 49 k-points, 4 steps) to 53 s (55 atoms, 24 k-points, 5 steps) on 16 vCPUs (AMD EPYC), summing to 2.3 min.", "r²SCAN single point, 7 runs: from 16 s (11 atoms, 1,300 k-points) to 67 s (55 atoms, 48 k-points, cell with vacuum) on 16 vCPUs (AMD EPYC), summing to 4.8 min.", "Together these used 3.3 vCPU-hours.", "These runs were for 4 cuts of its faces together."]}}